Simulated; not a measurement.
{"formula": "La2PtAl3", "space_group": "P6_3/mmc", "property": "electric field gradients and quadrupole couplings", "method": {"name": "r²SCAN", "program": "dft", "known_error": "These runs use's own PAW data, which differ from the ground state's."}, "notes": ["The gradients are for atoms at rest. Vzz is the tensor's principal value of largest size. A coupling is the size of eQVzz/h, for the isotope's tabulated quadrupole moment Q (Stone, IAEA, INDC(NDS)-0833, 2021).", "Spin–orbit coupling is left out, which can move the gradients at and beside Pt. In our tests it moved some heavy elements' by next to nothing, and Bi's in Bi₂Se₃ by over half.", "We haven't compared a gradient at Pt with measurement, so the known error doesn't cover it."], "caution": "Some of these results are doubtful; see the notes after them.", "structure": {"cell": {"a": 5.87, "c": 8.569}, "sites": [["La", "4f", "1/3", "2/3", 0.0694], ["Pt", "2a", 0, 0, 0], ["Al", "6h", 0.8428, 0.6856, 0.25]], "relaxed_in": "r²SCAN", "starting_structure": "a calculated one from the Alexandria database"}, "values": {"sites": {"La": {"Vzz_1e21_V_per_m2": 19.8, "asymmetry": 0.0, "isotope": "139La", "quadrupole_coupling_size_MHz": 98.7, "highest_NQR_line_MHz": 21.1}, "Pt": {"Vzz_1e21_V_per_m2": -3.76, "asymmetry": 0.0, "Vzz_axis": "along c"}, "Al": {"Vzz_1e21_V_per_m2": -1.5, "asymmetry": 0.77, "isotope": "27Al", "quadrupole_coupling_size_MHz": 5.32, "highest_NQR_line_MHz": 1.46}}}, "ground_state": {"method": "r²SCAN", "program": "dft", "energy_above_hull_meV_per_atom": 32, "magnetic_order": "none"}, "notes_on_the_results": {"notes": ["By Löwdin's projections in the DFT code, Pt's d orbitals hold 8.97 electrons, and dxy + dx²−y² − (dxz + dyz)/2 − dz² is +0.04, with z along the axis of Vzz. These counts move charge from anions to cations, so they compare only between sites with like neighbours, and to about 0.03 electron. A positive imbalance makes Vzz more positive, but uneven p orbitals, which aren't counted, often outweigh it.", "The gradient at Pt is what is left of large parts that cancel.", "At La and Al, a coarser mesh of k-points may change the gradient by up to a quarter, or by 0.04 × 10²¹ V/m² where it is small."]}, "run_times": {"this_property": ["r²SCAN single point with electric field gradients (12 atoms, 968 k-points): 52 s on 4 vCPUs (Intel Xeon).", "r²SCAN single point with electric field gradients on a coarser k-mesh as a check (12 atoms, 486 k-points): 42 s on 4 vCPUs (Intel Xeon).", "r²SCAN single point (12 atoms, 486 k-points): 24 s on 4 vCPUs (AMD EPYC).", "Together these used 7.9 vCPU-minutes."]}}